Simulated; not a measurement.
{"formula": "Ca4YTe5", "space_group": "I4/mmm", "property": "electric field gradients and quadrupole couplings", "method": {"name": "r²SCAN+rVV10", "program": "dft", "known_error": "In our tests on 74 crystals, 83 quadrupole couplings of various elements lay typically 10% from the measured ones, and within 25% four times in five, though small ones can be far off."}, "notes": ["The gradients are for atoms at rest. Vzz is the tensor's principal value of largest size. A coupling is the size of eQVzz/h, for the isotope's tabulated quadrupole moment Q (Stone, IAEA, INDC(NDS)-0833, 2021). A site's number counts its element's sites in the structure's order.", "Spin–orbit coupling is left out, which can move the gradients at and beside Te. In our tests it moved some heavy elements' by next to nothing, and Bi's in Bi₂Se₃ by over half."], "caution": "Some of these results are doubtful; see the notes after them.", "values": {"sites": {"Ca1": {"Vzz_1e21_V_per_m2": 0.69, "asymmetry": 0.0, "Vzz_axis": "along c (towards a neighbouring Te)", "isotope": "43Ca", "quadrupole_coupling_size_MHz": 0.685, "highest_NQR_line_MHz": 0.147}, "Ca2": {"Vzz_1e21_V_per_m2": 0.11, "asymmetry": 0.0, "Vzz_axis": "along c (towards a neighbouring Te)", "isotope": "43Ca", "quadrupole_coupling_size_MHz": 0.107, "highest_NQR_line_MHz": 0.023}, "Y": {"Vzz_1e21_V_per_m2": -2.27, "asymmetry": 0.0}, "Te1": {"Vzz_1e21_V_per_m2": -6.38, "asymmetry": 0.0}, "Te2": {"Vzz_1e21_V_per_m2": 3.46, "asymmetry": 0.0}, "Te3": {"Vzz_1e21_V_per_m2": 1.41, "asymmetry": 0.0}}}, "structure": {"cell": {"a": 4.44, "c": 31.534}, "sites": [["Ca", "4e", 0, 0, 0.1996], ["Ca", "4e", 0, 0, 0.4004], ["Y", "2a", 0, 0, 0], ["Te", "2b", 0, 0, 0.5], ["Te", "4e", 0, 0, 0.0983], ["Te", "4e", 0, 0, 0.3004]], "relaxed_in": "r²SCAN+rVV10", "starting_structure": "a calculated one from the Alexandria database"}, "ground_state": {"method": "r²SCAN+rVV10", "program": "dft", "energy_above_hull_meV_per_atom": 15, "magnetic_order": "none"}, "notes_on_the_results": {"notes": ["At Y, Te1, Te2 and Te3, a coarser mesh of k-points may change the gradient by up to a quarter, or by 0.04 × 10²¹ V/m² where it is small."]}, "run_times": {"this_property": ["r²SCAN+rVV10 single point with electric field gradients, 2 runs (10 atoms): 14 s (675 k-points) and 25 s (1,323 k-points) on 16 vCPUs (AMD EPYC)."]}}